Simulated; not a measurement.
{"formula": "Cs3Tl3PbBr8", "space_group": "R-3m", "property": "Bader charges", "method": {"name": "r²SCAN+rVV10, with Bader's analysis of the density", "program": "our DFT code", "known_error": "In our tests on over 100 crystals, our DFT code's and VASP's mean charges of an element differed by 0.01 e in the median, and by about 0.3 e at most, in perchlorates, where our DFT code's match a calculation with all the electrons."}, "notes": ["A Bader charge is not an oxidation state: in a salt it's usually smaller, and in an alloy it also counts how the atoms share the space.", "Our own script averages the atoms' charges, and gives any maximum of the density on a bond between two like atoms of a non-metal or metalloid to those atoms.", "The values leave out spin–orbit coupling.", "The remaining notes are on the crystal's structure and ground state.", "Without spin–orbit coupling, the gap in r²SCAN+rVV10 of a halide of Tl or Pb is typically about 10% too narrow.", "With spin–orbit coupling a gap in r²SCAN+rVV10 is usually too narrow, so it needn't be nearer the real one than the gap without."], "structure": {"cell": {"a": 9.449, "c": 25.011}, "sites": [["Cs", "9d", 0.5, 0, 0.5], ["Tl", "9e", 0.5, 0, 0], ["Pb", "3a", 0, 0, 0], ["Br", "6c", 0, 0, 0.2578], ["Br", "18h", 0.1529, 0.8471, 0.0698]], "relaxed_in": "r²SCAN+rVV10", "starting_structure": "a calculated one from the Alexandria database"}, "values": {"mean_charges_e": {"Cs": 0.84, "Tl": 0.69, "Pb": 1.2, "Br": -0.72}, "mean_basin_volumes_Å3": {"Cs": 39.5, "Tl": 33.9, "Pb": 25.6, "Br": 42.4}}, "ground_state": {"method": "r²SCAN+rVV10", "program": "our DFT code", "energy_above_hull_meV_per_atom": 57, "magnetic_order": "none"}, "notes_on_the_results": {"notes": ["The basins leave out 9% of the cell, where the density is under 0.001 electrons per bohr³."]}, "run_times": {"this_property": ["Our DFT code, r²SCAN+rVV10 single point with Bader charges (15 atoms, 4×4×4 k-mesh): 63 s on 4 vCPUs (Intel Xeon)."]}}